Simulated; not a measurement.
{"formula": "La8NiGa2", "space_group": "C2/m", "property": "optical response and colour of a metal", "method": {"name": "r²SCAN", "program": "dft", "known_error": "In our tests on 21 metals, its reflectance near 633 nm missed the measured one by 4 percentage points in the median, but by 19 to 28 in copper, TiN and AuAl₂, and in an earlier test by 38 in VN."}, "notes": ["The spectrum is that of independent particles, without local fields or spin–orbit coupling. The free electrons' damping isn't calculated, but taken as 0.1 eV. The transitions between bands are smeared by 0.1 eV, and their lifetimes, which would smooth peaks and dips, are left out.", "A reflectance is a flat surface's at normal incidence, and the colour is that of its mirror reflection in daylight. They and ε are means over polarisations. The film is free-standing and has that mean ε, and the sunlight is AM1.5G. The sphere is far smaller than the wavelength, and a value for a range is a mean over photon energy.", "r²SCAN misplaces the f levels of La, so the transitions from or to them are unreliable.", "The lowest plasmon is taken as the first energy at which ε₁ rises through zero with an ε₂ under 2, or under 5 if that zero is sharp. The strongest peak of energy loss can lie far higher. Over 8 eV ε₁ often grazes zero, so the plasmon can be many eV wide, and another zero could have counted. Its energy hasn't been tested against measurement."], "structure": {"cell": {"a": 19.429, "b": 5.113, "c": 6.854, "beta": 106.18}, "sites": [["La", "4i", 0.089, 0, 0.4367], ["La", "4i", 0.1556, 0, 0.9619], ["La", "4i", 0.286, 0, 0.7134], ["La", "4i", 0.4826, 0, 0.2025], ["Ni", "2a", 0, 0, 0], ["Ga", "4i", 0.3211, 0, 0.2831]], "relaxed_in": "r²SCAN", "starting_structure": "a calculated one from the Alexandria database"}, "values": {"unscreened_plasma_energy_of_free_electrons_eV": 2.19, "least_unscreened_plasma_energy_over_polarisations_eV": 1.87, "polarisation_of_plasmon_and_onset": "in the direction in which the crystal conducts best", "lowest_plasmon_eV": 10.64, "interband_onset_eV": null, "reflectance_percent": {"450 nm": 63, "550 nm": 64, "633 nm": 64, "650 nm": 64}, "permittivity_at_633_nm": {"ε1": -7.5, "ε2": 27}, "interband_ε2": {"0.5 eV": 93, "0.75 eV": 60, "1 eV": 46, "1.25 eV": 42, "1.5 eV": 34, "2 eV": 26, "3 eV": 12, "5 eV": 4.8}, "plasmonic_quality_−ε1/ε2_at_633_nm": 0.28, "colour_CIELAB": {"L*": 84, "a*": -1, "b*": 1, "C*": 1}, "sunlight_absorbed_by_an_opaque_piece_percent": 35, "daylight_through_a_10_nm_film_percent": 18, "width_of_hyperbolic_range_eV": 0.0, "absorption_of_a_small_sphere_in_water_um2_per_um3": {"400 to 700 nm": 14, "700 to 1350 nm": 3.8}, "mean_interband_ε2_from_800_to_2500_nm": 51}, "ground_state": {"method": "r²SCAN", "program": "dft", "energy_above_hull_meV_per_atom": 24, "magnetic_order": "none"}, "notes_on_the_results": {"notes": ["The free electrons' plasma energy is 2.19 eV (2.3 along b, 2.3 along c and 1.9 perpendicular to the bc plane). The plasmon is given for light polarised in the direction in which the crystal conducts best. That polarisation's ε₁ first rises through zero at 0.29 eV, but with an ε₂ of 138 that is too damped to count as a plasmon. The lowest zero that is sharp, or has little loss, is the plasmon at 10.64 eV.", "For light polarised in the direction in which the crystal conducts best, the ε₂ of the transitions between bands is already over 1 at 0.3 eV, the lowest energy that is looked at, so no onset is given. A clear window, in which it stays under 1 just above the plasmon, is looked for only where the plasmon lies under 5 eV.", "At 633 nm, depending on the polarisation, the reflectance runs from 63 to 65%, a contrast of 2 points.", "The absorption of a small sphere of it in water has no strong, clear peak between 0.5 and 5 eV, but rises to 110 μm² per μm³ by 5 eV. The sphere's plasmon needs ε₁ near −3.5 and a small ε₂.", "From 0.43 eV to 1.61 eV, ε₁ is negative for one polarisation and positive for another. But to count as hyperbolic it has to be larger in size than ε₂ in both, and no such range is 0.05 eV wide. Within that stretch it comes nearest at 0.77 eV, where ε is −12 + 69i at 34° from c and 9.0 + 52i at 50° from a."]}, "run_times": {"this_property": ["r²SCAN single point with independent-particle optics (11 atoms, 200 k-points, 100-point k-mesh for the optics, 257 bands, k·p interpolation between the k-points): 77 s on 16 vCPUs (AMD EPYC)."]}}